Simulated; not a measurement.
{"formula": "Ca4AgAu3", "space_group": "I4/mmm", "property": "optical response and colour of a metal", "method": {"name": "r²SCAN", "program": "dft", "known_error": "In our tests on 21 metals, its reflectance near 633 nm missed the measured one by 4 percentage points in the median, but by 19 to 28 in copper, TiN and AuAl₂, and in an earlier test by 38 in VN."}, "notes": ["The spectrum is that of independent particles, without local fields or spin–orbit coupling. The free electrons' damping isn't calculated, but taken as 0.1 eV. The transitions between bands are smeared by 0.1 eV, and their lifetimes, which would smooth peaks and dips, are left out.", "A reflectance is a flat surface's at normal incidence, and the colour is that of its mirror reflection in daylight. They and ε are means over polarisations. The film is free-standing and has that mean ε, and the sunlight is AM1.5G. The sphere is far smaller than the wavelength, and a value for a range is a mean over photon energy. The dip is the lowest clear local minimum from 390 to 750 nm, and its place is only rough.", "r²SCAN puts the filled d bands of Au too high, so any transitions from them begin too low, in a true metal by some tenths of an eV.", "The lowest plasmon is taken as the first energy at which ε₁ rises through zero with an ε₂ under 2, or under 5 if that zero is sharp. The strongest peak of energy loss can lie far higher. Over 8 eV ε₁ often grazes zero, so the plasmon can be many eV wide, and another zero could have counted. Its energy hasn't been tested against measurement."], "structure": {"cell": {"a": 5.118, "c": 14.5}, "sites": [["Ca", "8g", 0, 0.5, 0.1272], ["Ag", "2a", 0, 0, 0], ["Au", "2b", 0, 0, 0.5], ["Au", "4e", 0, 0, 0.2463]], "relaxed_in": "r²SCAN", "starting_structure": "a calculated one from the Alexandria database"}, "values": {"unscreened_plasma_energy_of_free_electrons_eV": 6.14, "least_unscreened_plasma_energy_over_polarisations_eV": 6.06, "polarisation_of_plasmon_and_onset": "none, as they are those of the mean ε", "lowest_plasmon_eV": 10.61, "interband_onset_eV": null, "reflectance_percent": {"450 nm": 52, "550 nm": 51, "633 nm": 49, "650 nm": 51}, "permittivity_at_633_nm": {"ε1": -3.2, "ε2": 7.3}, "dip_in_reflectance": {"wavelength_nm": 630, "reflectance_percent": 49}, "interband_ε2": {"0.5 eV": 16, "0.75 eV": 4.8, "1 eV": 3.0, "1.25 eV": 2.4, "1.5 eV": 3.6, "2 eV": 7.4, "3 eV": 4.4, "5 eV": 5.4}, "plasmonic_quality_−ε1/ε2_at_633_nm": 0.44, "colour_CIELAB": {"L*": 77, "a*": 0, "b*": -1, "C*": 1}, "sunlight_absorbed_by_an_opaque_piece_percent": 30, "daylight_through_a_10_nm_film_percent": 46, "width_of_hyperbolic_range_eV": 0.0, "absorption_of_a_small_sphere_in_water_um2_per_um3": {"400 to 700 nm": 42, "700 to 1350 nm": 7.3}, "mean_interband_ε2_from_800_to_2500_nm": 4.5}, "ground_state": {"method": "r²SCAN", "program": "dft", "energy_above_hull_meV_per_atom": 35, "magnetic_order": "none"}, "notes_on_the_results": {"notes": ["The free electrons' plasma energy is 6.14 eV (6.2 across c and 6.1 along c). The mean ε₁ first rises through zero at 3.80 eV, but with an ε₂ of 3.4 that is too damped to count as a plasmon. With such a loss a zero counts only if its width is under a fifth of its energy, and this one's width is 1.66 eV. The lowest zero that is sharp, or has little loss, is the plasmon at 10.61 eV.", "Up to 8 eV, the mean ε₂ of the transitions between bands has local peaks of 7.7 at 2.2 eV, 5.5 at 4.9 eV and 4.9 at 7.5 eV. It is already over 1 at 0.3 eV, the lowest energy that is looked at, so no onset is given. A clear window, in which it stays under 1 just above the plasmon, is looked for only where the plasmon lies under 5 eV.", "At 633 nm, depending on the polarisation, it reflects 51% across c and 45% along c, a contrast of 6 points.", "Between 0.5 and 5 eV, a small sphere of it in water absorbs with its most prominent peak at 3.48 eV, where its cross-section for each volume is 70 μm² per μm³ and ε is −1.2 + 3.9i for the polarisation that absorbs most. The sphere's plasmon needs ε₁ near −3.5 and a small ε₂.", "From 5.00 eV to 5.14 eV, ε₁ is negative for one polarisation and positive for another, and that is the widest of several such stretches. But to count as hyperbolic it has to be larger in size than ε₂ in both, and no such range is 0.05 eV wide. Within that stretch it comes nearest at 5.03 eV, where ε is −0.33 + 5.4i across c and 0.24 + 4.8i along c.", "The remaining notes are on the crystal's structure and ground state.", "Another structure of this formula, one from Alexandria in space group Pmm2, lies 31 meV per atom below the crystal."]}, "run_times": {"this_property": ["r²SCAN single point with independent-particle optics (8 atoms, 288 k-points, 144-point k-mesh for the optics, 134 bands, k·p interpolation between the k-points): 75 s on 4 vCPUs (Intel Xeon)."]}}